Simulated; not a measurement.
{"formula": "Rb2Cr2O7", "space_group": "P-1", "property": "Bader charges", "method": {"name": "r²SCAN, with Bader's analysis of the density", "program": "our DFT code", "known_error": "In our tests on over 100 crystals, our DFT code's and VASP's mean charges of an element differed by 0.01 e in the median, and by about 0.3 e at most, in perchlorates, where our DFT code's match a calculation with all the electrons."}, "notes": ["Sites are numbered by element in the order of the structure's list, and are given only where an element's atoms differ by 0.05 e or more.", "A Bader charge is not an oxidation state: in a salt it's usually smaller, and in an alloy it also counts how the atoms share the space.", "Our own script averages the atoms' charges, and gives any maximum of the density on a bond between two like atoms of a non-metal or metalloid to those atoms.", "The remaining notes are on the crystal's structure and ground state.", "In a chromate or an alkali metal's vanadate, the gap in r²SCAN can be too wide, as four were by 15 to 23% in our tests."], "values": {"mean_charges_e": {"Rb": 0.91, "Cr": 2.17, "O": -0.88}, "charges_of_unlike_sites_e": {"O1": -0.84, "O2": -0.86, "O3": -1.01, "O4": -0.85, "O5": -0.85, "O6": -0.87, "O7": -0.87, "O8": -1.06, "O9": -0.85, "O10": -0.84, "O11": -0.87, "O12": -0.88, "O13": -0.83, "O14": -0.84}, "mean_basin_volumes_Å3": {"Rb": 26.0, "Cr": 7.4, "O": 18.5}}, "structure": {"cell": {"a": 7.634, "b": 7.711, "c": 13.563, "alpha": 82.1, "beta": 87.63, "gamma": 87.13}, "sites": [["Rb", "2i", 0.0595, 0.197, 0.344], ["Rb", "2i", 0.2877, 0.6192, 0.1567], ["Rb", "2i", 0.2733, 0.2889, 0.6368], ["Rb", "2i", 0.386, 0.8789, 0.8614], ["Cr", "2i", 0.1503, 0.1308, 0.09], ["Cr", "2i", 0.2021, 0.7159, 0.415], ["Cr", "2i", 0.2103, 0.3903, 0.8941], ["Cr", "2i", 0.435, 0.7464, 0.6092], ["O", "2i", 0.0121, 0.9541, 0.845], ["O", "2i", 0.0386, 0.8451, 0.4396], ["O", "2i", 0.0731, 0.2689, 0.9842], ["O", "2i", 0.0883, 0.4893, 0.8083], ["O", "2i", 0.1283, 0.5483, 0.3746], ["O", "2i", 0.2554, 0.2467, 0.156], ["O", "2i", 0.2842, 0.9809, 0.0552], ["O", "2i", 0.3124, 0.6434, 0.5267], ["O", "2i", 0.314, 0.5269, 0.9467], ["O", "2i", 0.3323, 0.8159, 0.3326], ["O", "2i", 0.3173, 0.9034, 0.6494], ["O", "2i", 0.3493, 0.2564, 0.8476], ["O", "2i", 0.3886, 0.1822, 0.4465], ["O", "2i", 0.4802, 0.5984, 0.701]], "relaxed_in": "r²SCAN", "starting_structure": "a calculated one from the Materials Project"}, "ground_state": {"method": "r²SCAN", "program": "our DFT code", "energy_above_hull_meV_per_atom": 0, "magnetic_order": "none"}, "run_times": {"this_property": ["Our DFT code, r²SCAN single point with Bader charges (44 atoms, 60 k-points): 75 s on 16 vCPUs (Intel Xeon)."]}}